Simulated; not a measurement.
{"formula": "PbSe", "space_group": "Fm-3m", "property": "a dopant's or impurity's charge states, levels and formation energy", "of": {"defect": "Ge on Se's site"}, "series": ["Guests on Se's site in PbSe (Fm-3m)", "Ge on Se's site in different crystals"], "results": {"r²SCAN+rVV10": {"method": {"name": "r²SCAN+rVV10 supercell at one k-point, searched from several starting structures in PBEsol, corrected for its size, and set against HSE06's band edges, with the energies of the states that are stable or nearly so from a larger supercell of 128 atoms at four k-points", "program": "VASP 6.6.1 for the supercells and the alignment of the band edges, and our DFT code for the host's permittivities, gap in HSE06 and competing phases, with our own scripts for the search, the relaxations and the size correction", "known_error": "As it's run here, against 16 measured levels of s and p elements on a site (12 in Si or Ge), this method was 0.09 eV off on average, or 7% of the gap (34% at worst), where guessing mid-gap is 31% off. That passed our mark. It gave no value for 2 more. For impurities of all sorts it missed our pass mark in Ge, since it lacked over a fifth of the levels and it often mistook the change from one guest to another: 29 levels were 24% of the gap off on average, and mostly too high. The tests of the method as it's run here weren't blind: the calculation, and our rules for which values count, were refined after results on those cases had been seen, though nothing was fitted to them. Formation energies were checked only for 8 interstitial 3d metals in Si, and were 0.43 eV (16%) from measured ones on average, and mostly too low.", "formation_energies": "They are VASP's, all lowered by 0.01 eV, which is our DFT code's difference from it on single points at a charge of −2, each with its own elements. That is because VASP's PAW files here are lighter."}, "values": {"host_band_gap_in_HSE06_eV": 0.72, "stable_charges": null, "transition_levels": [{"charges": "0/-2", "above_valence_band_eV": null, "below_conduction_band_eV": null}], "formation_energy_with_fermi_level_at_valence_band_top_eV": {"0": null, "-1": 2.1, "-2": 2.16}, "formation_energy_with_fermi_level_in_mid_gap_eV": 1.44, "growth_for_these_energies": {"favours_the_defect": "most", "chemical_potentials_from_elements_at_0_K_eV": {"Ge": 0.0, "Se": -1.33}, "in_equilibrium_with": ["elemental Ge", "elemental Pb"]}}, "bader_charges": {"method": "Bader's partition of r²SCAN+rVV10's density in our DFT code, on VASP's structures and spins, in units of e. They are usually much smaller than formal charges.", "by_the_cell's_charge": {"+4": {"guest": 0.5, "atom_that_it_replaces": -0.96, "nearest_neighbours": [{"element": "Pb", "count": 2, "mean_charge": 0.89, "in_the_perfect_crystal": 0.96}, {"element": "Se", "count": 3, "mean_charge": -0.83, "in_the_perfect_crystal": -0.96}]}, "−2": {"guest": -0.85, "atom_that_it_replaces": -0.96, "nearest_neighbours": [{"element": "Pb", "count": 6, "mean_charge": 0.78, "in_the_perfect_crystal": 0.96}]}}}, "second_code": {"method": "Our DFT code repeated the stable states in r²SCAN+rVV10 as single points on VASP's structures and spins, with its own PAW files and its own energies of the elements. It then searched each for a lower electronic state, with the spin free and the atoms held. The structures, the band edges, any change in a larger supercell and any hydrogen-like estimate are taken from the first calculation, so those aren't checked.", "formation_energy_from_the_elements_in_mid_gap": {"VASP_eV": 2.78, "dft_eV": 2.77, "difference_as_percent": -0.1}, "search_by_charge": {"+4": "It found no state more than 0.05 eV lower.", "−2": "It found no state more than 0.05 eV lower."}}}, "HSE06": {"method": {"name": "HSE06 supercell at one k-point, with the atoms relaxed from where r²SCAN+rVV10 left them after a search in PBEsol, and corrected for its size, with r²SCAN+rVV10's changes of energy in a larger supercell of 128 atoms at four k-points", "program": "Our DFT code, after the semilocal runs in VASP 6.6.1, with our own scripts for the search, the relaxations and the size correction", "known_error": "As it's run here, against 18 measured levels of s and p elements on a site (13 in Si or Ge), this method was 0.08 eV off on average, or 9% of the gap (36% at worst), and mostly too high, where guessing mid-gap is 32% off. That passed our mark. For impurities of all sorts it missed our pass mark in Ge, since it lacked over a fifth of the levels and it often mistook the change from one guest to another: 30 levels were 24% of the gap off on average, and mostly too high. The tests of the method as it's run here weren't blind: the calculation, and our rules for which values count, were refined after results on those cases had been seen, though nothing was fitted to them."}, "values": {"host_band_gap_eV": 0.72, "stable_charges": null, "transition_levels": [{"charges": "+4/-2", "above_valence_band_eV": null, "below_conduction_band_eV": null}]}}, "DD-RSH-CAM": {"method": {"name": "DD-RSH-CAM supercell at one k-point, with the atoms relaxed from where r²SCAN+rVV10 left them after a search in PBEsol, and corrected for its size, with r²SCAN+rVV10's changes of energy in a larger supercell of 128 atoms at four k-points", "program": "Our DFT code, after the semilocal runs in VASP 6.6.1, with our own scripts for the search, the relaxations and the size correction", "known_error": "As it's run here, against 16 measured levels of s and p elements on a site (13 in Si or Ge), this method was 0.10 eV off on average, or 10% of the gap (42% at worst), and mostly too high, where guessing mid-gap is 31% off. That passed our mark. It gave no value for 2 more. For impurities of all sorts it missed our pass mark in Ge, since it lacked over a fifth of the levels and it often mistook the change from one guest to another: 30 levels were 23% of the gap off on average, and mostly too high. The tests of the method as it's run here weren't blind: the calculation, and our rules for which values count, were refined after results on those cases had been seen, though nothing was fitted to them."}, "values": {"host_band_gap_eV": 0.54, "stable_charges": null, "transition_levels": [{"charges": "+4/-2", "above_valence_band_eV": null, "below_conduction_band_eV": null}]}}}, "formation_energy_from_the_elements_in_mid_gap": {"about": "The guest comes from its element at 0 K, and any atom that it replaces returns to its own, so no compound limits their chemical potentials. The Fermi level is in the middle of HSE06's gap, and each method has its own lowest charge there. The elements have r²SCAN's structures and magnetic orders in each method, but for weak moments and moves worth under 0.05 eV, and any change that r²SCAN found in a larger supercell is added in each. Unless it's noted otherwise, the r²SCAN and rev-vdW-DF2 values are VASP's, shifted by our DFT code's difference from it on single points in r²SCAN. The HSE06 value comes from the same code and supercells as its levels, with no dispersion forces. The rev-vdW-DF2 value comes from single points in VASP on r²SCAN's structures and spins, at each charge within 0.5 eV of the lowest in r²SCAN. HSE06's and rev-vdW-DF2's formation energies haven't been checked against measurements.", "r²SCAN+rVV10": {"program": "VASP, shifted towards our DFT code", "charge": -2, "energy_eV": 2.77}, "HSE06": {"no_value": "It isn't settled in this method."}, "rev-vdW-DF2": {"program": "VASP, shifted towards our DFT code", "charge": -2, "energy_eV": 2.44}, "agreement": {"on_the_sign": "they agree", "spread_eV": 0.33, "spread_as_percent_of_the_mean_size": 13}}, "explaining_quantities": {"about": "These are for the first supercell, and the charges that came out stable, except those whose energy is only an estimate. Each functional relaxes from the last one's structure, and stops once it's predicted to gain under 8 meV more (16 in r²SCAN, after its first step), so distances may be a few hundredths of an Å off its own minimum, or still the last one's. One k-point can split bonds that should be equal, by as much as 6% for a soft centre in a narrow gap, and so a splitting of that size doesn't show a real distortion. A guest's move off its site may be false too. Orbitals are Kohn–Sham ones at the supercell's one k-point, which misses the band edges, and count from that functional's own valence-band top with no correction for the cell's charge, so they aren't transition levels. The nearest atoms needn't all be bonded.", "host_band_edges_on_r²SCAN+rVV10's_structure_with_the_mean_potentials_aligned": {"r²SCAN+rVV10": {"valence_band_top_eV": 0.0, "conduction_band_bottom_eV": 0.57}, "HSE06": {"valence_band_top_eV": -0.12, "conduction_band_bottom_eV": 0.6}}, "host_static_permittivity_in_r²SCAN_principal_values": [215.4, 215.4, 215.4], "r²SCAN+rVV10": {"moments_and_shares": "within VASP's atomic spheres", "nearest_atoms_of_the_replaced_atom_Å": {"Pb": [3.07, 3.07, 3.07, 3.07, 3.07, 3.07]}, "by_charge": {"+4": {"is_settled": false, "nearest_atoms_Å": {"Se": [2.52, 2.56, 2.58], "Pb": [2.99, 2.99, 3.07]}, "guest_off_its_site_Å": 2.37, "largest_move_of_a_host_atom_Å": 0.46, "the_cell's_moment_μB": 0, "highest_filled_orbital": {"eV": -0.45, "percent_on_the_guest": 0}, "lowest_empty_orbital": {"eV": 0.64, "percent_on_the_guest": 9}}, "-2": {"is_settled": false, "nearest_atoms_Å": {"Pb": [2.87, 2.87, 2.87, 2.87, 2.88, 2.88]}, "guest_off_its_site_Å": 0.0, "largest_move_of_a_host_atom_Å": 0.21, "the_cell's_moment_μB": 0, "highest_filled_orbital": {"eV": 0.0}, "lowest_empty_orbital": {"eV": 0.91, "percent_on_the_guest": 1}}}}, "HSE06": {"moments_and_shares": "Hirshfeld's and Voronoi's, in our DFT code", "nearest_atoms_of_the_replaced_atom_Å": {"Pb": [3.07, 3.07, 3.07, 3.07, 3.07, 3.07]}, "by_charge": {"+4": {"is_settled": false, "nearest_atoms_Å": {"Se": [2.51, 2.54, 2.56], "Pb": [3.02, 3.03, 3.1]}, "guest_off_its_site_Å": 2.41, "largest_move_of_a_host_atom_Å": 0.48, "the_cell's_moment_μB": 0, "highest_filled_orbital": {"eV": -0.5, "percent_on_the_guest": 0}, "lowest_empty_orbital": {"eV": 0.91, "percent_on_the_guest": 6}}, "-2": {"is_settled": false, "nearest_atoms_Å": {"Pb": [2.88, 2.89, 2.89, 2.89, 2.9, 2.9]}, "guest_off_its_site_Å": 0.0, "largest_move_of_a_host_atom_Å": 0.19, "the_cell's_moment_μB": 0, "highest_filled_orbital": {"eV": 0.0, "percent_on_the_guest": 18}, "lowest_empty_orbital": {"eV": 1.08, "percent_on_the_guest": 1}}}}, "DD-RSH-CAM": {"moments_and_shares": "Hirshfeld's and Voronoi's, in our DFT code", "nearest_atoms_of_the_replaced_atom_Å": {"Pb": [3.07, 3.07, 3.07, 3.07, 3.07, 3.07]}, "by_charge": {"+4": {"is_settled": false, "nearest_atoms_Å": {"Se": [2.52, 2.55, 2.57], "Pb": [3.01, 3.01, 3.09]}, "guest_off_its_site_Å": 2.39, "largest_move_of_a_host_atom_Å": 0.47, "the_cell's_moment_μB": 0, "highest_filled_orbital": {"eV": -0.53, "percent_on_the_guest": 0}, "lowest_empty_orbital": {"eV": 0.72, "percent_on_the_guest": 7}}, "-2": {"is_settled": false, "nearest_atoms_Å": {"Pb": [2.9, 2.9, 2.91, 2.91, 2.91, 2.91]}, "guest_off_its_site_Å": 0.0, "largest_move_of_a_host_atom_Å": 0.17, "the_cell's_moment_μB": 0, "highest_filled_orbital": {"eV": -0.05, "percent_on_the_guest": 17}, "lowest_empty_orbital": {"eV": 0.91, "percent_on_the_guest": 1}}}}}, "structure": {"host": {"relaxed_in": "r²SCAN+rVV10", "relaxed_by": "our DFT code", "cell": {"a": 6.141}, "sites": [["Pb", "4a", 0, 0, 0], ["Se", "4b", 0.5, 0.5, 0.5]], "starting_structure": "a measured one from the Crystallography Open Database"}, "defect_in_r²SCAN+rVV10": {"supercell_vectors_Å": [[9.211, 0.0, -9.211], [0.0, 9.211, -9.211], [9.211, 9.211, 0.0]], "the_16_nearest_atoms_from_the_guest_by_charge_Å": {"+4, not settled": [["Se", -1.63, 1.01, 1.62], ["Se", 1.17, -1.68, 1.53], ["Se", -1.56, -1.66, -1.21], ["Pb", -1.94, 1.54, -1.67], ["Pb", 1.67, 1.55, 1.93], ["Pb", 1.66, -2.02, -1.62], ["Pb", -1.88, -2.04, 1.94], ["Se", 1.38, 4.42, 1.65], ["Se", -1.68, 4.41, -1.41], ["Pb", -1.67, 4.33, 1.73], ["Pb", 1.47, 4.52, -1.42], ["Se", 4.5, 1.27, 1.67], ["Se", -1.69, 1.26, -4.5], ["Pb", 4.59, 1.35, -1.43], ["Pb", 1.45, 1.36, -4.59], ["Se", 1.37, -1.78, -4.52]], "-2, not settled": [["Pb", 2.87, -0.01, -0.02], ["Pb", -0.02, -0.01, 2.87], ["Pb", -2.87, 0.0, 0.01], ["Pb", 0.01, 0.0, -2.87], ["Pb", -0.01, 2.88, -0.01], ["Pb", 0.0, -2.88, 0.0], ["Se", -3.08, 0.0, -3.08], ["Se", 3.08, 0.0, 3.08], ["Se", -3.09, -3.09, 0.02], ["Se", 3.09, 3.09, -0.02], ["Se", -0.02, 3.09, 3.09], ["Se", -3.09, 3.09, 0.02], ["Se", 0.02, -3.09, -3.09], ["Se", 0.02, 3.09, -3.09], ["Se", -0.01, -3.09, 3.1], ["Se", 3.09, -3.09, -0.02]]}}}, "notes": {"on all the methods": ["Charges from +4 to −2 were calculated, in a supercell of 54 atoms whose images lie 13.0 Å apart. There, at one mean-value k-point, away from Γ, VASP relaxed 65 defect structures with PBEsol, and then, with r²SCAN+rVV10, the best at each charge that the defect held. A relaxation stops, often at its first step in the second functional, once it is predicted to gain under 4 meV more in the first or 8 meV in the second (16 after its first step), and that gain is counted. One that runs out of steps may have up to 50 meV left. The size correction (after Kumagai and Oba) uses a static permittivity of over 200. Of the structures in PBEsol, 36 began from random distortions, at charges of +4, +1, 0, −1 and −2, and 13 of these came to no usable end. Where PBEsol left other forms near the best there, the lowest few were relaxed in r²SCAN+rVV10 too. Last, five in PBEsol began from the best structure of a nearby charge. That stage found no clearly lower state that is counted. Since the first supercell's size can decide between close structures, one more of them, at a charge of +4, was relaxed in r²SCAN+rVV10 in a larger one too. No clearly lower state came of that.", "No charge more positive than +4 was calculated, though it may reach one, so a level may be missing, and the formation energy too high.", "At a charge of +4 it has moved so far that it is really an interstitial beside a vacancy.", "Only the nearest neighbours are listed, so longer bonds may be left out.", "Every value leaves out spin–orbit coupling, which in r²SCAN+rVV10 narrows the host's gap by 0.54 eV (95%).", "The host was relaxed with its symmetry kept. On a coarser k-mesh that both codes took, VASP's gap with the supercell's PAW files differs from our DFT code's in HSE06 by +0.020 eV (+2.7%), and in DD-RSH-CAM by +0.061 eV (+11.4%). The conduction-band bottom is set by our DFT code's gap, so depths below it from VASP's cells would change by as much against VASP's own.", "DD-RSH-CAM's share of exact exchange comes from the electronic permittivity in r²SCAN, and wasn't made self-consistent. Fitted to the screening in the random-phase approximation on r²SCAN's bands, its inverse range is 1.19 Å⁻¹.", "Spin–orbit coupling closes the host's gap in r²SCAN, or nearly does, and may invert its bands, so that gap's change may understate how far the edges move.", "The search can still miss a lower structure. In 91 settled defects of a random sample, twelve further random starting structures at each charge that they held lowered the least energy at some Fermi level by over 0.1 eV in 11, in r²SCAN's first supercell. The median of those falls was 0.4 eV (17% of the gap), and the largest 1.9 eV. Counting unstable charges too, 27 of 424 states fell by over 0.1 eV. This record's values include no such further random structures.", "To scale any error here, 0.1 eV is 14% of this crystal's gap in HSE06. The tests and other runs of ours that the methods' notes cite mostly used earlier builds of the programs."], "on r²SCAN+rVV10": ["Aligned by the mean electrostatic potential, HSE06's valence-band top lies 0.12 eV below r²SCAN+rVV10's, and its conduction-band bottom 0.03 eV above r²SCAN+rVV10's, whose gap is 0.57 eV with the supercell's settings. Unless it is said below, a deep level stays put while those edges move, so its depth changes by that edge's shift.", "With r²SCAN+rVV10, VASP also relaxed the states that are stable or nearly so in a larger supercell, of 128 atoms whose images lie 17.4 Å apart, and corrected them likewise. That changed their energies by −0.02 eV at +4, +0.46 eV at +2, +0.32 eV at +1, +0.17 eV at 0, +0.06 eV at −1 and −0.01 eV at −2. In that cell they and the perfect crystal were last relaxed with four k-points in place of one, which by itself changed their energies by up to 0.01 eV, except that a state with a trapped or a widely spread carrier kept one, and takes that change from a state without it. The results include those changes, while the structures are the first cell's. Any other charge takes the change of the nearest one that was repeated. Counting from the valence-band top, the first cell alone gave (+4/−2) at 0.21 eV.", "The level (0/−2) isn't given: a further hole may well be held like the one before it, but this method can't show how deeply.", "At a charge of −2, it has 6 Pb at 2.87 Å, where Se had 6 Pb at 3.07 Å. At a charge of +4, it has 3 Se at 2.52 to 2.58 Å and 3 Pb at 2.99 to 3.07 Å, where Se had 6 Pb at 3.07 Å (of which 3 Pb are now 4.96 to 5.00 Å away), and lies 2.4 Å off the site.", "These further numbers aren't settled. By r²SCAN+rVV10's own states, at +4, +2, +1, 0, −1 and −2, (0/−1) lies 0.11 eV inside the valence band, and (+4/−2) lies 0.21 eV above the valence-band top. A carrier in a wide orbital is counted from its band edge there, and moves with it from r²SCAN to HSE06. The energy of so spread a hole depends on the cell. At its one k-point, the perfect crystal's highest filled level lies 0.33 eV below the valence-band top.", "Whether a charge more positive than 0 is stable isn't known, since that turns on an energy that this method can't give.", "These numbers aren't settled, and are only for information. The charges that came out stable are +4 and −2. With the Fermi level at the valence-band top, the formation energy came out at 0.92 eV at a charge of +4, 2.24 eV at +1 and 2.10 eV or less at 0. A bound isn't a run's energy, but that of the next charge with a weakly bound carrier added. Counted from the valence-band top, the runs put the level (+4/−2) at 0.21 eV.", "The chemical potentials rest on energies at 0 K in r²SCAN+rVV10, by our DFT code, of the elements, the host and any competing phases, each relaxed within its symmetry and searched for lower magnetic states in small cells. Those phases were picked from lists of known and predicted crystals by earlier calculations and learned potentials' estimates, so one may have been missed. Unmeasured cells that seem to be only the host with a little of the guest weren't counted."], "on HSE06": ["Our DFT code then relaxed the perfect cell and seven of the defect's structures in HSE06, on the same lattice but without dispersion forces. The perfect cell's atoms hardly moved. The valence-band top is the perfect cell's highest level, moved by HSE06's step from its k-point to the true top, and the gap of 0.7 eV is HSE06's by our DFT code.", "At each structure's end our DFT code searched for a lower electronic state, with the net spin free. The atoms were held in that search, so it can miss a state that is lower only once they have moved. For the states that count it found none more than 0.03 eV lower.", "With r²SCAN+rVV10, VASP also relaxed the states that are stable or nearly so in a larger supercell, of 128 atoms whose images lie 17.4 Å apart, and corrected them likewise. That changed their energies by −0.02 eV at +4, +0.46 eV at +2, +0.32 eV at +1, +0.17 eV at 0, +0.06 eV at −1 and −0.01 eV at −2. In that cell they and the perfect crystal were last relaxed with four k-points in place of one, which by itself changed their energies by up to 0.01 eV, except that a state with a trapped or a widely spread carrier kept one, and takes that change from a state without it. HSE06 wasn't run in that cell, and its energies at those charges are given the same changes. Any other charge takes the change of the nearest one that was repeated.", "As the Fermi level rises through the gap, the defect's charge seems to go from +4 to −2. (+4/−2) isn't settled: at a charge of 0, a further hole may well be held like the one before it, but this method can't show by how much. The charge of +4 may not be stable at all, since the state at a charge of 0 may lie lower.", "Counting from the valence-band top, the study from r²SCAN+rVV10's energies, in the same gap, has (+4/−2) unsettled at 0.21 eV. Not all of that study's levels are settled.", "At a charge of −2, it has 6 Pb at 2.89 Å, where Se had 6 Pb at 3.07 Å. At a charge of +4, it has 3 Se at 2.51 to 2.56 Å and 3 Pb at 3.02 to 3.10 Å, where Se had 6 Pb at 3.07 Å (of which 3 Pb are now 5.04 to 5.07 Å away), and lies 2.4 Å off the site.", "The defect's own relaxation in HSE06 gained 0.03 eV at +4, 0.03 eV at +2, 0.02 eV at +1, 0.01 eV at 0, 0.01 eV at −1 and 0.01 eV at −2.", "The following capture's numbers are only for information, and aren't settled, since one of its two states isn't counted as stable. At a charge of −1 the defect can capture an electron from the conduction-band bottom, which frees 0.56 eV. The atoms then move, by 3.0 amu^½ Å in mass-weighted distance, and give 0.16 eV to phonons, so the emission peaks at 0.40 eV. Of that relaxation, 0.07 eV is the correction for the cell's size, mostly for the ions' polarisation beyond it. The motion and its forces are only those within the cell. By the forces that set off that motion, the phonons' mean energy is 12 meV, and so the Huang–Rhys factor is 14. That makes the band 0.10 eV wide at half its height in the cold, and 0.22 eV at 300 K. The two states' parabolas cross 0.24 eV up, which is the classical barrier to capture without light. Any error in HSE06's gap passes into these energies. This capture is at the level (−1/−2), 0.16 eV above the valence-band top and 0.56 eV below the conduction-band bottom. That isn't among the levels above, since the state at a charge of −1 misses being stable by 0.12 eV where it comes nearest. In that state, with one unpaired electron, it has 6 Pb at 2.92 to 2.96 Å, where Se had 6 Pb at 3.07 Å.", "These further numbers aren't settled. By HSE06's own states, at +4, +2, +1, 0, −1 and −2, (0/−1) lies 0.00 eV inside the valence band, and (+4/−2) lies 0.28 eV above the valence-band top. The energy of so spread a hole depends on the cell. At its one k-point, the perfect crystal's highest filled level lies 0.39 eV below the valence-band top, and the hole gains up to 0.08 eV by exchange with itself."], "on DD-RSH-CAM": ["Our DFT code then relaxed the perfect cell and seven of the defect's structures in DD-RSH-CAM, on the same lattice but without dispersion forces. The perfect cell's atoms hardly moved. The valence-band top is the perfect cell's highest level, moved by DD-RSH-CAM's step from its k-point to the true top, and the gap of 0.5 eV is DD-RSH-CAM's by our DFT code. DD-RSH-CAM's share of exact exchange falls from 100% at short range to 6% at long range, which is the inverse of the crystal's electronic permittivity, and is half way between at 0.4 Å.", "At each structure's end our DFT code searched for a lower electronic state, with the net spin free. The atoms were held in that search, so it can miss a state that is lower only once they have moved. For the states that count it found none more than 0.03 eV lower.", "With r²SCAN+rVV10, VASP also relaxed the states that are stable or nearly so in a larger supercell, of 128 atoms whose images lie 17.4 Å apart, and corrected them likewise. That changed their energies by −0.02 eV at +4, +0.46 eV at +2, +0.32 eV at +1, +0.17 eV at 0, +0.06 eV at −1 and −0.01 eV at −2. In that cell they and the perfect crystal were last relaxed with four k-points in place of one, which by itself changed their energies by up to 0.01 eV, except that a state with a trapped or a widely spread carrier kept one, and takes that change from a state without it. DD-RSH-CAM wasn't run in that cell, and its energies at those charges are given the same changes. Any other charge takes the change of the nearest one that was repeated.", "As the Fermi level rises through the gap, the defect's charge seems to go from +4 to −2. (+4/−2) isn't settled: at a charge of 0, a further hole may well be held like the one before it, but this method can't show by how much. The charge of +4 may not be stable at all, since the state at a charge of 0 may lie lower.", "Counting from the valence-band top, the study from r²SCAN+rVV10's energies, in HSE06's gap of 0.7 eV, has (+4/−2) unsettled at 0.21 eV. Not all of that study's levels are settled.", "At a charge of −2, it has 6 Pb at 2.91 Å, where Se had 6 Pb at 3.07 Å. At a charge of +4, it has 3 Se at 2.52 to 2.57 Å and 3 Pb at 3.01 to 3.09 Å, where Se had 6 Pb at 3.07 Å (of which 3 Pb are now 5.01 to 5.04 Å away), and lies 2.4 Å off the site.", "The defect's own relaxation in DD-RSH-CAM gained 0.02 eV at +4, 0.01 eV at +2, 0.01 eV at +1, 0.01 eV at 0, 0.00 eV at −1 and 0.02 eV at −2.", "These further numbers aren't settled. By DD-RSH-CAM's own states, at +4, +2, +1, 0, −1 and −2, (0/−1) lies 0.06 eV inside the valence band, and (+4/−2) lies 0.15 eV above the valence-band top. The energy of so spread a hole depends on the cell. At its one k-point, the perfect crystal's highest filled level lies 0.41 eV below the valence-band top, and the hole gains up to 0.10 eV by exchange with itself."]}, "run_times": ["HSE06 single point, with a search for lower states, in our DFT code, 2 runs (54 atoms): 162 to 208 s each on 8 vCPUs (AMD EPYC, Intel Xeon).", "HSE06 relaxation, with a search for lower states, in our DFT code, 8 runs (54 atoms): 107 to 2,130 s each on 8 vCPUs (AMD EPYC, Intel Xeon).", "HSE06 band edges of the host in our DFT code (2 atoms): 6 s on 16 vCPUs (AMD EPYC).", "DD-RSH-CAM single point, with a search for lower states, in our DFT code (54 atoms): 393 s on 8 vCPUs (AMD EPYC).", "DD-RSH-CAM relaxation, with a search for lower states, in our DFT code, 8 runs (54 atoms): 129 to 2,975 s each on 8 vCPUs (AMD EPYC, Intel Xeon).", "DD-RSH-CAM band edges of the host in our DFT code (2 atoms): 6 s on 16 vCPUs (AMD EPYC).", "HSE06 single point of a reference in our DFT code, 2 runs (2 to 3 atoms): 16 to 17 s each on 8 vCPUs (AMD EPYC).", "r²SCAN+rVV10 single point, with a search for lower states, in our DFT code, 3 runs (54 atoms): 60 to 115 s each on 8 vCPUs (AMD EPYC, Intel Xeon).", "r²SCAN+rVV10 single point of a reference in our DFT code, 2 runs (2 to 3 atoms): 3 s each on 8 vCPUs (AMD EPYC)."]}